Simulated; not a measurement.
{"formula": "LaAg", "space_group": "Pm-3m", "property": "the elastic constants, and the bulk, shear and Young's moduli", "method": {"name": "small strains, starting from the crystal as relaxed in r²SCAN+D4", "program": "our DFT code", "run_in": "r²SCAN+D4", "as_run": ["Our DFT code strained the relaxed crystal, in r²SCAN+D4."], "in_general": "The cell is strained slightly along each independent direction, its atoms are relaxed, and the elastic constants are read from the stresses, in the ground state's own method and magnetic order. The moduli are Hill's means for a dense polycrystal at 0 K. They say how a perfect crystal gives at first, and nothing of when it yields or breaks. Our DFT code, VASP or ABINIT gives the forces and stresses, and our own scripts fit the constants to them. Outside our DFT code they also relax the atoms, and they correct VASP's stress for its cutoff."}, "notes": ["Our DFT code strained the relaxed crystal, in r²SCAN+D4."], "structure": {"cell": {"a": 3.801}, "sites": [["La", "1a", 0, 0, 0], ["Ag", "1b", 0.5, 0.5, 0.5]], "relaxed_in": "r²SCAN+D4", "starting_structure": "a calculated one from the Materials Project"}, "values": {"bulk_modulus_in_GPa": 57, "shear_modulus_in_GPa": 18, "Young's_modulus_in_GPa": 50}, "notes_on_the_results": {"notes": ["Elastic constants in GPa (atoms relaxed under strains of about 2%): C₁₁ = 73.9, C₁₂ = 48.0, C₄₄ = 23.1.", "A polycrystal, by Hill's mean: bulk modulus 56.7 GPa, shear modulus 18.3 GPa, Young's modulus 49.6 GPa, Poisson's ratio 0.35.", "A scan of these strained cells with the program dftd4 found no sharp step in D4."]}, "run_times": {"this_calculation": ["Our DFT code, r²SCAN+D4 relaxation in a fixed cell for the elastic constants, 2 runs (2 atoms, 22×22×22 k-mesh, 1 step): 16 to 18 s each on 16 vCPUs (AMD EPYC).", "Our DFT code, r²SCAN+D4 relaxation in a fixed cell for the elastic constants (2 atoms, 22×22×22 k-mesh, 1 step): 13 s on 4 vCPUs (AMD EPYC).", "dftd4, D4 dispersion coefficients under strain (2 atoms): 3 s on 4 vCPUs (AMD EPYC).", "Together these used 10 vCPU-minutes."]}}